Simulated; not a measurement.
{"step": "Mo(CH2CHCHCH2)* + O* → Mo* + CH2CHCH(CH2)O*", "face": "Mo(110)", "about": "Part of a network of reactions for the thermal atomic layer deposition of Mo on itself. The slab was cut from the crystal at rev-vdW-DF2's lattice (a = 3.149 Å), and is 6.7 Å thick, with its lowest 50% of atoms held. In rev-vdW-DF2's tests of this slab with Cl, CO and an adatom, a finer k-mesh than the energies' moved an energy of adsorption by up to 0.03 eV (1.5%), a wider cell (where the site was the same) by 0.02 eV (0.8%), and more held layers by 0.02 eV (0.9%), where the percentages are of those energies' mean size. ", "method": "Plane-wave PAW DFT in our DFT code. rev-vdW-DF2 made the structures and vibrations, from starts that learned potentials proposed, and r²SCAN+rVV10, optB88-vdW and RPBE are single points on those structures. optB88-vdW is close kin to rev-vdW-DF2, so their agreement shows little, and RPBE has no dispersion, so it binds large fragments too weakly. A star marks what is adsorbed. Each fragment is alone in its cell on a clean face, where a film that grows is crowded and rough. Energies are electronic, with no zero-point energy unless they say so. The slab is Mo64, with its lowest 32 atoms held, in a cell of 1.12 nm² by 25 Å, with a dipole correction. Its k-mesh is 2×2 shifted for structures and 3×3 for energies, which are extrapolated from a Gaussian smearing of 0.2 eV. Each energy had a search for lower electronic states. rev-vdW-DF2's also tested for a magnet, and the other methods have spin only where it found one. Wavenumbers are with the slab held still, so by the reduced mass the stretch of a bond to one of its atoms is too low, by up to about half where that atom is much the lighter. Reactants and products are each at their lowest found, and apart, from runs that aren't among those timed here. Atoms count as bonded within 1.22 times the sum of their covalent radii plus 0.1 Å, and hollows of different stacking aren't told apart.", "search": "The learned potential PET-MAD began 64 scans, and refined the lowest. Another learned potential climbed from 32 copies of the lowest tops. DFT tried 1 of the lowest paths, and a lower one may exist. Moves between sites and conformers are taken to be faster than the step. One calculator jumped between all these structures, which is the likely cause of any warning on its trajectory's energy.", "known_errors": ["Against 15 barriers of small molecules on Ru, Rh, Ir and NiAl, derived from measurements (three are those of functionals that match molecular beams, one of them RPBE), the mean absolute error was 0.41 eV (46% of the mean size) in rev-vdW-DF2, 0.50 (55%) in r²SCAN+rVV10, 0.35 (39%) in optB88-vdW and 0.16 (18%) in RPBE. On average rev-vdW-DF2 put the 7 from the gas 0.56 eV (77%) too low, the 5 splittings on the surface 0.29 eV (31%) too low and the 3 recombinations 0.28 eV (22%) too high. In rev-vdW-DF2, 29 differences between them of over 0.2 eV (0.87 on average) were 58% off, and 86% had the right sign. So rev-vdW-DF2 missed our pass mark (0.2 eV and 25%, with differences under 50% off and 85% right in sign). RPBE met it. Trends between faces are barely tested. No measured case had a halogen, a precursor or a large ligand, or was on Mo or a silicide.", "In all 26 whole reactions that were checked against tabulated enthalpies (of metal halides, carbonyls and RuO₄), all four methods put the way from the gaseous precursor to the film too far uphill, by a mean 1.6 to 1.9 eV a molecule (47% to 57% of the mean size). Their spread doesn't show this error, and how it's shared among the steps is unknown.", "A random 162 steps were searched again on PET-MAD alone, about three times as hard and from another seed. In rev-vdW-DF2 its top was over 0.1 eV lower (about 14% of a typical barrier) in 24, and that much higher in 11. Only 10 of the lower ones were converged saddles that lead to the products, and those were at most 0.5 eV lower.", "As a test of the program alone, VASP made r²SCAN+rVV10 single points on the same structures for 1099 steps of smaller fragments without spin. Its barriers differed from our DFT code's by a mean 0.004 eV (0.6% of their mean size), and by at most 0.03."], "outcome": "On the lowest proposed path DFT couldn't converge this step's saddle, so the barrier is only an estimate, which may be too high or too low. The top is no stationary point: DFT relaxed it with its reacting coordinates held where PET-MAD's path was highest, and with springs on any other bond within the adsorbate that was about to part. ", "reaction_energy_eV": {"rev-vdW-DF2": 1.95, "r²SCAN+rVV10": 2.02, "optB88-vdW": 1.91, "RPBE": 1.94, "range": "0.11 eV, 6% of their mean size (0.11 eV without RPBE)", "signs": "agree"}, "in_rev-vdW-DF2": {"apart": {"Mo(CH2CHCHCH2)*": "Mo to 4 Mo; C to 1 Mo (×2); C to 3 Mo (×2); H to 1 Mo (×2)", "O*": "O to 3 Mo", "Mo*": "Mo to 4 Mo", "CH2CHCH(CH2)O*": "C to 2 Mo (×2); C to 1 Mo (×2); O to 3 Mo"}, "at_the_top": {"bonds_to_the_slab_Å": {"Mo1–Mo(s)": [2.28, 2.44, 3.01, 3.15], "C2–Mo(s)": [2.27], "C5–Mo(s)": [2.41, 2.42], "C7–Mo(s)": [2.35], "C9–Mo(s)": [2.38, 2.4, 2.45], "H10–Mo(s)": [2.17], "O12–Mo(s)": [2.12, 2.16, 2.18]}, "own_bonds_Å": {"Mo1–C2": 2.4, "Mo1–H4": 2.13, "C2–C5": 1.5, "C5–C7": 1.5, "C7–C9": 1.5, "C9–H10": 1.14, "C7–O12": 1.77}, "bader_charge_e": -1.7, "bader_charges_e": {"Mo1": 0.16, "C2": -0.36, "C5": -0.27, "C7": 0.13, "C9": -0.46, "O12": -1.01}, "work_function_eV": {"clean": 4.84, "with_it": 3.95}, "d_band_centre_of_the_bonded_atoms_when_clean_eV": -0.21, "largest_move_of_a_slab_atom_Å": 0.33, "wavenumbers_cm-1": "470i 68 133 162 227 227 247 280 316 350 392 423 425 504 529 557 606 818 886 946 965 1002 1054 1081 1095 1106 1223 1242 1276 1350 2424 2583 2707 2912 2955 3012", "structure_Å": "Mo1 0.00 0.00 1.85; C2 2.25 0.49 2.51; H3 2.56 1.45 2.95; H4 1.58 -0.02 3.27; C5 3.42 -0.37 2.12; H6 4.39 0.03 2.45; C7 3.34 -1.84 2.35; H8 3.74 -2.21 3.31; C9 2.14 -2.54 1.79; H10 1.21 -2.02 2.21; H11 2.08 -3.60 2.17; O12 4.69 -2.51 1.42; Mo(s) -2.07 -1.57 0.07; Mo(s) 0.65 -1.62 0.15; Mo(s) -0.28 1.13 -0.10; Mo(s) 2.42 0.84 0.28; Mo(s) 3.40 -1.57 0.02; Mo(s) 1.67 -4.17 0.02; Mo(s) 6.19 -1.64 0.09; Mo(s) 4.48 -4.17 0.06"}}, "run_times": ["a search for a fragment's poses with the learned potential PET-MAD (75 atoms): 614 s on 16 vCPUs (AMD EPYC).", "a search for a step's saddles with the learned potential PET-MAD (76 atoms): 2,086 s on 16 vCPUs (AMD EPYC).", "rev-vdW-DF2 search for a saddle and its ends in our DFT code, with the learned potential PET-MAD choosing the steps, 2 runs (76 atoms): 586 to 2,513 s each on 16 vCPUs (AMD EPYC, Intel Xeon).", "rev-vdW-DF2 relaxation of a slab in our DFT code (64 atoms): 29 s on 16 vCPUs (AMD EPYC).", "rev-vdW-DF2 single point on a slab in our DFT code, with a search for lower electronic states, 3 runs (64 to 76 atoms): 20 to 703 s each on 16 vCPUs (AMD EPYC, Intel Xeon).", "r²SCAN+rVV10 single point on a slab in our DFT code, with a search for lower electronic states, 2 runs (64 to 76 atoms): 160 to 166 s each on 16 vCPUs (AMD EPYC).", "optB88-vdW single point on a slab in our DFT code, with a search for lower electronic states, 2 runs (64 to 76 atoms): 41 to 326 s each on 16 vCPUs (AMD EPYC, Intel Xeon).", "RPBE single point on a slab in our DFT code, with a search for lower electronic states, 2 runs (64 to 76 atoms): 45 to 52 s each on 16 vCPUs (AMD EPYC).", "searches for saddles and their ends with a learned potential, and not DFT (76 atoms): 5 s on one shared H100.", "rev-vdW-DF2 force constants of an adsorbate by finite differences in our DFT code, 2 runs (76 atoms): 642 to 1,445 s each on 16 vCPUs (AMD EPYC, Intel Xeon)."]}